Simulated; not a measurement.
{"formula": "RaYbCuS3", "space_group": "Cmcm", "property": "band gap", "method": {"name": "HSE06, without phonons or spin–orbit coupling", "program": "dft", "known_error": "We have no test on such magnets, and in our tests on 44 magnetic insulators of 3d metals HSE06 missed the measured gap by 0.7 eV on average."}, "notes": ["Whether the gap is direct is judged in the zone of the magnetic cell, which is twice as large as the crystal's primitive cell and folds its bands.", "HSE06 with spin–orbit coupling isn't set up here for magnets.", "Spin–orbit coupling, which is left out, splits a partly filled f shell, and may change this gap markedly.", "The remaining notes are on the crystal's structure and ground state.", "Nearly all the compounds of Ra from which the hull is built are copies of like elements' compounds, so a missing competing phase is likelier than usual.", "r²SCAN binds trivalent Yb too weakly, by about 0.6 eV for each Yb atom beyond its usual error, and divalent YbCl₂ by 0.4, in our tests against measurement. It also puts Yb's filled 4f levels too high, which narrows the gap of a compound of divalent Yb or closes it.", "r²SCAN can give a metal moments that are too large, or that the real one lacks, and can choose the wrong order."], "caution": "The crystal's structure or ground state is in some doubt; see the notes after the results.", "structure": {"cell": {"a": 4.035, "b": 13.767, "c": 10.239}, "sites": [["Ra", "4c", 0, 0.2573, 0.25], ["Yb", "4a", 0, 0, 0], ["Cu", "4c", 0, 0.534, 0.25], ["S", "4c", 0, 0.9431, 0.25], ["S", "8f", 0, 0.3719, 0.5615]], "relaxed_in": "r²SCAN", "starting_structure": "a guess, made by putting other elements into another crystal's structure, with its cell estimated from like compounds, by learned potentials and a fit to DFT's volumes"}, "values": {"band_gap_eV": 1.39, "gap_type": "indirect", "least_direct_gap_eV": 1.54, "band_gap_with_spin_orbit_eV": null, "sizes_of_the_largest_moments_within_atomic_spheres_μB": {"Yb": 0.96}}, "ground_state": {"method": "r²SCAN", "program": "dft", "energy_above_hull_meV_per_atom": 0, "band_gap_eV": 0.0, "band_gap_with_spin_orbit_eV": 0.0, "magnetic_order": "antiferromagnetic", "kind_of_order_is_decided_in_this_method": false}, "notes_on_the_results": {"notes": ["The structure was relaxed as a metal's, since r²SCAN leaves it no gap.", "The remaining notes are on the crystal's structure and ground state.", "The magnetic order is undecided, since the lowest states are too close to rank with confidence.", "With an open 4f shell on Yb, the crystal may really have a gap: in our tests r²SCAN left none in NaYbS₂, to which HSE06 gave 2.2 eV."]}, "run_times": {"this_property": ["HSE06 single point with band energies, 2 runs (24 atoms, 8 k-points, spin-polarised): 14 min (bands at 3 k-points) and 17 min (bands at 5 k-points) on 32 vCPUs (AMD EPYC)."]}}